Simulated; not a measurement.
{"material": "amorphous SiO₂/largely crystalline HfO₂ with an oxide layer of 75% Be and 25% Ca", "family": "dipole layers between amorphous silica and largely crystalline hafnia", "design": {"dopant": "Be", "codopant": "Ca", "share": 25}, "added_cations_1e14_per_cm2": {"Be": 5.44, "Ca": 1.81}, "method": "Learned potentials made this structure. NEP89 quenched the two films, and PET-MAD relaxed them, and then, with every mass set to 25 u, melted the middle of the stack at 5000 K, held it at 3200 K for 4.5 ps, cooled it to 1400 K in 9 ps and then to 100 K, and relaxed it. r²SCAN at 500 eV (PAW, Γ point, dipole correction) then relaxed it for up to 12 steps, towards 0.12 eV/Å. Atoms tagged 0 stayed where the potentials put them, and those tagged 2 moved as one body. The undoped stacks' and crystalline oxides' values were calculated beforehand in the DFT code, with the same PAW files. A threshold shift is the vacuum step of a blank, which is the same stack with a layer of HfO₂, less this stack's.", "check_against_measurements": "This method missed its check: for six elements, differences between mean shifts were 0.32 V off, where 0.25 was allowed and predicting no change gives 0.44. That supports a large change's direction, and not its size. The other quantities are unchecked. No measured shift was compared for Be. No measured shift was compared for Ca.", "limits": "There is no silicon channel, gate metal or fixed charge, and the layer was put at the interface by hand. The potentials have no explicit long-range electrostatics. PET-MAD's energies favour large dipoles more than r²SCAN's do, so it probably exaggerates differences between layers. The slab's free faces can set its gap. The melt's height is fixed by an assumed volume for each oxide, which the added thickness mostly repeats.", "note": "This is one small glass. Its step scatters from glass to glass by 0.6 to 1.2 V, depending on the layer, so only the mean of many is a prediction. A state's shares are as the DFT code divides it among the atoms, and another division would give other shares.", "zero_of_the_shifts": "The blank only adds HfO₂ to HfO₂, which should shift nothing, yet its vacuum step lies 0.26 ± 0.05 V from that of the stack with no layer, for an unknown cause. So the zero of these shifts is unsure by about that much, and those from the blank were mostly more negative than the measured ones. This layer's mean shift is negative from the blank and positive from the stack with no layer, so the calculation doesn't show which way it moves a threshold.", "threshold_shift_of_all_cells_V": {"mean": -0.222, "standard_error": 0.069, "cells": 128, "mean_from_the_stack_with_no_layer": 0.042}, "r2SCAN": {"vacuum_step_hafnia_less_silica_eV": -1.212, "slab_gap_eV": 4.502, "highest_filled_state_shares": {"O": 0.95, "Si": 0.02, "Hf": 0.02, "Be": 0.02, "Ca": 0.0}, "lowest_empty_state_shares": {"O": 0.39, "Si": 0.0, "Hf": 0.61, "Be": 0.0, "Ca": 0.0}, "threshold_shift_V": 0.186, "largest_force_left_eV_per_angstrom": 0.108, "dopants": {"Be": {"effective_coordination_number": 3.09, "oxygen_bond_angstrom": 1.563, "share_of_its_oxygens_on_Si": 0.4, "share_of_its_oxygens_on_Hf": 0.67}, "Ca": {"effective_coordination_number": 5.24, "oxygen_bond_angstrom": 2.387, "share_of_its_oxygens_on_Si": 0.36, "share_of_its_oxygens_on_Hf": 0.64}}, "Si_O_Si_bridges": 44, "oxygens_on_one_Si": 8, "O_O_bonds": 0}, "structure_from_the_learned_potentials": {"cell_angstrom": [10.5, 10.5, 28.0], "elements": "O Si O Si O O O O O O Si O Si O O O O Si O Si O O O Si O O Si O O O O Si Si Si O O Si O Si O O O O O O O Si Si Si O Si O Si Si O Si O O O O Si O Si Si O O O O O O Si O O Hf O O O O O O O Hf O O Hf O O Hf Hf Hf Hf O O O O O Hf O O O O O Hf O Hf Hf Hf O Hf O Hf Hf O O O Hf O Hf Hf O O O O Hf O O O O O O Hf O O Hf O O Hf O O Hf Hf O O O O O Be O Be Be Be O Be Be O O O O Ca Ca", "tags": "1000110001011011010110111001100111110001110011100010011110000100000001001121121222111222111222112121122121211221121121122122122221122211211222111111111111111111", "positions_angstrom": [[1.186, 3.277, 10.326], [8.499, 0.38, 6.579], [6.005, 5.307, 8.172], [9.253, 5.872, 7.114], [6.993, 2.488, 12.256], [6.958, 3.834, 10.098], [2.183, 1.842, 8.36], [8.112, 10.235, 8.023], [0.698, 2.908, 6.44], [6.089, 9.019, 9.6], [9.8, 2.844, 7.287], [9.625, 6.326, 11.028], [1.026, 1.92, 9.472], [5.594, 0.103, 7.553], [2.672, 5.244, 11.465], [8.922, 8.688, 13.221], [1.512, 9.627, 8.029], [5.926, 7.76, 10.672], [10.091, 1.973, 8.623], [8.7, 7.153, 9.964], [4.361, 4.144, 9.86], [7.318, 10.379, 5.567], [6.71, 0.959, 9.983], [4.216, 5.304, 11.0], [5.882, 8.022, 12.258], [7.854, 5.862, 6.282], [1.434, 7.113, 6.265], [8.827, 8.704, 10.405], [2.498, 8.647, 10.018], [1.994, 0.681, 6.0], [9.397, 4.352, 7.653], [1.759, 9.724, 11.023], [9.283, 9.376, 11.834], [1.598, 4.012, 11.706], [7.168, 6.755, 10.29], [1.693, 9.748, 14.649], [5.011, 2.874, 6.364], [5.503, 6.865, 6.064], [4.252, 7.87, 6.072], [0.403, 9.236, 11.73], [2.832, 9.821, 12.242], [1.329, 0.661, 10.422], [9.069, 6.907, 8.378], [4.816, 9.271, 5.356], [0.202, 4.459, 12.389], [4.617, 6.76, 10.429], [6.837, 4.01, 11.698], [2.5, 8.381, 8.42], [2.096, 2.129, 6.756], [8.59, 2.023, 6.557], [2.755, 9.035, 13.698], [5.71, 4.23, 5.783], [5.738, 3.947, 9.048], [9.497, 5.512, 12.434], [7.972, 4.882, 12.441], [7.056, 0.942, 11.594], [2.354, 3.062, 12.734], [1.685, 7.072, 7.885], [0.053, 6.23, 6.146], [9.991, 10.393, 6.273], [1.025, 9.971, 6.499], [1.484, 5.443, 15.336], [6.66, 10.376, 8.735], [6.28, 5.552, 6.571], [3.852, 8.416, 7.539], [5.303, 1.534, 5.482], [3.381, 3.003, 6.33], [5.571, 2.79, 7.909], [1.128, 8.597, 5.67], [1.905, 2.665, 15.846], [5.718, 0.02, 5.93], [2.946, 6.941, 5.579], [4.711, 10.473, 19.045], [3.196, 3.058, 14.493], [6.468, 9.198, 20.824], [4.605, 7.718, 18.219], [10.257, 10.439, 16.914], [6.466, 3.951, 20.825], [1.126, 7.764, 18.173], [8.219, 3.625, 22.636], [8.218, 8.876, 22.637], [4.716, 5.065, 21.119], [3.033, 4.857, 17.362], [1.223, 10.448, 19.054], [10.195, 1.187, 18.41], [9.967, 9.199, 20.821], [1.225, 1.182, 22.584], [8.217, 10.314, 21.111], [1.127, 4.012, 17.085], [2.932, 0.975, 18.484], [8.216, 4.222, 17.024], [9.97, 1.224, 20.63], [4.719, 1.182, 22.583], [2.964, 3.952, 20.826], [6.018, 0.235, 12.58], [4.885, 5.358, 19.026], [4.718, 10.313, 21.112], [4.394, 2.351, 18.096], [1.215, 3.623, 22.644], [6.773, 2.945, 17.688], [8.496, 7.917, 18.716], [6.467, 6.475, 20.634], [2.967, 7.729, 22.215], [3.049, 10.11, 17.0], [2.966, 2.476, 22.211], [4.95, 4.144, 17.409], [9.968, 2.478, 22.212], [2.94, 7.533, 16.34], [1.21, 9.16, 16.492], [1.213, 8.876, 22.638], [1.217, 5.063, 21.118], [10.001, 6.608, 18.566], [1.437, 2.396, 18.4], [2.97, 1.229, 20.624], [9.916, 5.484, 16.77], [2.892, 6.642, 18.316], [4.713, 3.623, 22.639], [6.518, 6.889, 18.548], [4.864, 8.961, 16.497], [9.97, 3.948, 20.825], [8.21, 1.186, 22.581], [1.094, 5.264, 18.939], [1.223, 6.435, 22.587], [1.216, 10.315, 21.11], [8.245, 5.338, 18.937], [2.972, 6.479, 20.631], [2.966, 9.203, 20.829], [9.967, 6.474, 20.634], [8.219, 6.434, 22.589], [9.705, 2.909, 17.402], [6.201, 1.088, 18.289], [6.465, 1.225, 20.625], [4.718, 8.872, 22.637], [6.468, 7.726, 22.216], [4.366, 1.588, 14.098], [8.137, 0.187, 18.776], [9.968, 7.731, 22.213], [5.743, 7.764, 15.059], [4.79, 4.037, 15.334], [6.465, 2.477, 22.209], [8.219, 5.064, 21.116], [4.717, 6.432, 22.593], [6.649, 8.72, 17.529], [5.885, 0.39, 16.466], [9.604, 6.247, 13.886], [8.573, 0.364, 11.788], [9.673, 7.82, 14.18], [10.486, 7.778, 15.515], [0.064, 6.16, 15.352], [4.707, 0.318, 13.349], [7.951, 9.228, 18.151], [6.511, 5.613, 16.965], [2.401, 6.71, 15.093], [5.469, 8.394, 13.676], [5.399, 4.764, 12.119], [2.666, 7.434, 13.739], [4.324, 9.48, 14.146], [7.708, 3.892, 15.193], [6.463, 2.041, 14.823], [6.406, 5.658, 14.545]]}, "structure_after_r2SCAN": {"cell_angstrom": [10.5, 10.5, 28.0], "elements": "O Si O Si O O O O O O Si O Si O O O O Si O Si O O O Si O O Si O O O O Si Si Si O O Si O Si O O O O O O O Si Si Si O Si O Si Si O Si O O O O Si O Si Si O O O O O O Si O O Hf O O O O O O O Hf O O Hf O O Hf Hf Hf Hf O O O O O Hf O O O O O Hf O Hf Hf Hf O Hf O Hf Hf O O O Hf O Hf Hf O O O O Hf O O O O O O Hf O O Hf O O Hf O O Hf Hf O O O O O Be O Be Be Be O Be Be O O O O Ca Ca", "tags": "1000110001011011010110111001100111110001110011100010011110000100000001001121121222111222111222112121122121211221121121122122122221122211211222111111111111111111", "positions_angstrom": [[1.194, 3.35, 10.23], [8.499, 0.38, 6.579], [6.005, 5.307, 8.172], [9.253, 5.872, 7.114], [7.13, 2.506, 12.179], [7.0, 3.824, 10.034], [2.183, 1.842, 8.36], [8.112, 10.235, 8.023], [0.698, 2.908, 6.44], [6.121, 9.006, 9.557], [9.8, 2.844, 7.287], [9.744, 6.319, 10.949], [1.025, 1.945, 9.46], [5.594, 0.103, 7.553], [2.721, 5.272, 11.448], [9.024, 8.792, 13.233], [1.512, 9.627, 8.029], [5.99, 7.735, 10.599], [10.091, 1.973, 8.623], [8.761, 7.158, 9.956], [4.371, 4.132, 9.863], [7.318, 10.379, 5.567], [6.75, 0.965, 9.963], [4.263, 5.317, 10.977], [6.003, 7.986, 12.175], [7.854, 5.862, 6.282], [1.434, 7.113, 6.265], [8.873, 8.699, 10.429], [2.535, 8.656, 10.002], [1.994, 0.681, 6.0], [9.397, 4.352, 7.653], [1.824, 9.77, 10.983], [9.394, 9.414, 11.814], [1.668, 4.009, 11.626], [7.232, 6.732, 10.24], [1.851, 9.718, 14.483], [5.011, 2.874, 6.364], [5.503, 6.865, 6.064], [4.252, 7.87, 6.072], [0.505, 9.216, 11.705], [2.972, 9.919, 12.118], [1.32, 0.697, 10.42], [9.069, 6.907, 8.378], [4.816, 9.271, 5.356], [0.286, 4.425, 12.358], [4.667, 6.754, 10.373], [6.929, 4.021, 11.626], [2.5, 8.381, 8.42], [2.096, 2.129, 6.756], [8.59, 2.023, 6.557], [2.94, 9.07, 13.531], [5.71, 4.23, 5.783], [5.738, 3.947, 9.048], [9.613, 5.51, 12.35], [8.07, 4.925, 12.318], [7.224, 0.957, 11.531], [2.473, 2.994, 12.539], [1.685, 7.072, 7.885], [0.053, 6.23, 6.146], [9.991, 10.393, 6.273], [1.025, 9.971, 6.499], [1.757, 5.459, 15.034], [6.66, 10.376, 8.735], [6.28, 5.552, 6.571], [3.852, 8.416, 7.539], [5.303, 1.534, 5.482], [3.381, 3.003, 6.33], [5.571, 2.79, 7.909], [1.128, 8.597, 5.67], [2.248, 2.653, 15.6], [5.718, 0.02, 5.93], [2.946, 6.941, 5.579], [4.996, 10.459, 18.696], [3.466, 3.132, 14.224], [6.773, 9.181, 20.48], [4.9, 7.719, 17.97], [10.45, 10.446, 16.612], [6.771, 3.934, 20.481], [1.44, 7.754, 17.976], [8.524, 3.608, 22.292], [8.523, 8.859, 22.292], [5.021, 5.048, 20.774], [3.332, 4.838, 17.056], [1.519, 10.43, 18.677], [10.466, 1.195, 18.099], [10.272, 9.182, 20.476], [1.53, 1.166, 22.239], [8.522, 10.297, 20.766], [1.411, 3.999, 16.801], [3.229, 1.027, 18.158], [8.511, 4.211, 16.704], [10.275, 1.208, 20.285], [5.024, 1.166, 22.239], [3.269, 3.935, 20.482], [6.28, 0.188, 12.56], [5.188, 5.358, 18.694], [5.023, 10.296, 20.767], [4.717, 2.371, 17.834], [1.52, 3.606, 22.299], [7.074, 2.91, 17.309], [8.822, 7.923, 18.358], [6.772, 6.458, 20.29], [3.272, 7.712, 21.871], [3.314, 10.141, 16.704], [3.271, 2.459, 21.866], [5.255, 4.145, 17.096], [10.272, 2.462, 21.867], [3.193, 7.531, 16.098], [1.456, 9.186, 16.36], [1.518, 8.859, 22.293], [1.522, 5.046, 20.774], [10.299, 6.602, 18.231], [1.712, 2.408, 18.125], [3.274, 1.212, 20.279], [10.216, 5.44, 16.474], [3.201, 6.61, 18.02], [5.018, 3.606, 22.295], [6.827, 6.902, 18.23], [5.112, 9.008, 16.304], [10.275, 3.931, 20.48], [8.515, 1.169, 22.236], [1.392, 5.24, 18.611], [1.528, 6.418, 22.243], [1.521, 10.298, 20.766], [8.545, 5.331, 18.615], [3.277, 6.462, 20.287], [3.27, 9.186, 20.484], [10.272, 6.458, 20.289], [8.524, 6.418, 22.245], [9.998, 2.892, 17.086], [6.502, 1.086, 17.994], [6.77, 1.208, 20.28], [5.023, 8.856, 22.292], [6.773, 7.71, 21.871], [4.605, 1.648, 13.886], [8.44, 0.184, 18.475], [10.272, 7.714, 21.868], [5.96, 7.791, 14.898], [5.085, 4.089, 15.05], [6.77, 2.461, 21.864], [8.524, 5.048, 20.772], [5.022, 6.415, 22.249], [6.936, 8.759, 17.269], [6.145, 0.404, 16.18], [9.746, 6.309, 13.759], [8.76, 0.431, 11.675], [9.819, 7.876, 14.123], [10.701, 7.768, 15.411], [0.327, 6.168, 15.119], [4.942, 0.332, 13.258], [8.269, 9.242, 17.819], [6.824, 5.614, 16.664], [2.661, 6.735, 14.84], [5.626, 8.432, 13.557], [5.484, 4.764, 12.061], [2.903, 7.469, 13.496], [4.492, 9.514, 14.01], [8.007, 3.918, 14.884], [6.75, 2.05, 14.625], [6.662, 5.736, 14.315]]}, "run_times": ["melt and quench of 2 cells with the learned potential PET-MAD, 64 runs (160 atoms): 3,147 to 11,234 s each on 4 vCPUs (AMD EPYC, Intel Xeon).", "r²SCAN relaxation, 128 runs (160 atoms): 100 to 1,109 s each on 16 vCPUs (AMD EPYC, Intel Xeon).", "HSE06 single point, 4 runs (160 atoms): 388 to 697 s each on 16 vCPUs (AMD EPYC, Intel Xeon)."]}